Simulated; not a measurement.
{"formula": "CaNi3B2", "space_group": "P6/mmm", "property": "relaxed structure and formation energy", "method": {"name": "r²SCAN", "program": "dft", "known_error": "On alloys and other crystals with few anions or none in our tests, it missed measured formation enthalpies by 0.05 eV per atom and volumes by 1.5% on average. Its competing phases and elements may have used any of our builds. Put on one zero, their energies agreed within 0.13 meV per atom in nine of ten, but about one magnetic run in fifty ended in another state."}, "notes": ["A learned potential took the relaxation's first steps, and DFT finished it. No distortion of lower symmetry was looked for, except any that an order of spins or orbitals brings, so the crystal may be unstable against one.", "The hull is built from a list of measured and predicted phases of these elements, in the same method. Most of those were relaxed by a learned potential and then loosely by DFT, which in a few left the potential's cell as it was.", "In our tests the cohesive energies of 22 transition metals missed by 0.4 eV per atom on average, and a compound carries its elements' errors in proportion.", "The states at the Fermi level are averaged over about 0.1 eV.", "The formation energy is relative to fcc Ca, ferromagnetic fcc Ni and α-rhombohedral B."], "structure": {"cell": {"a": 4.998, "c": 3.027}, "sites": [["Ca", "1a", 0, 0, 0], ["Ni", "3g", 0.5, 0, 0.5], ["B", "2c", "1/3", "2/3", 0]], "relaxed_in": "r²SCAN", "before_relaxation": {"source": "a calculated one from the Alexandria database", "space_group": "P6/mmm", "cell": {"a": 5.053, "c": 3.036}, "sites": [["Ca", "1a", 0, 0, 0], ["Ni", "3g", 0.5, 0, 0.5], ["B", "2c", "1/3", "2/3", 0]]}}, "values": {"formation_energy_eV_per_atom": -0.35, "energy_above_hull_meV_per_atom": 30, "cohesive_energy_eV_per_atom": 5.09, "band_gap_eV": 0.0, "states_at_fermi_level_per_eV_per_atom": 0.42, "unenhanced_sommerfeld_coefficient_mJ_per_K2_per_mol_of_atoms": 0.99, "density_g_per_cm3": 6.03, "volume_Å3_per_atom": 10.91, "magnetic_order": "none", "dimensions_of_bonding": 3, "is_polar": false, "nearest_neighbours_Å": {"Ni–B": 2.09, "Ca–B": 2.89}, "neighbours": {"Ca": "6 B at 2.89 Å, 12 Ni at 2.92 Å and 2 Ca at 3.03 Å", "Ni": "4 B at 2.09 Å, 4 Ni at 2.50 Å and 4 Ca at 2.92 Å", "B": "6 Ni at 2.09 Å and 3 Ca at 2.89 Å [BNi₆Ca₃ tricapped trigonal prism]"}, "lowest_mixture_of_other_formulas": [{"formula": "CaNi2B2", "space_group": "C2/c", "share_of_atoms": 0.53, "formation_energy_eV_per_atom": -0.413, "structure_is_from": "our own calculations"}, {"formula": "CaNi12B6", "space_group": "R-3m", "share_of_atoms": 0.288, "formation_energy_eV_per_atom": -0.36, "structure_is_from": "the Materials Project"}, {"formula": "Ca3Ni7B2", "space_group": "R-3m", "share_of_atoms": 0.182, "formation_energy_eV_per_atom": -0.316, "structure_is_from": "the Materials Project"}], "energy_above_that_mixture_meV_per_atom": 30}, "notes_on_the_results": {"notes": ["Another structure of this formula, one built by analogy with a form of MgNi₃B₂, in space group P6_422, lies 9 meV per atom below the crystal. That structure has a formation energy of −0.359 eV per atom and 10.7 Å³ per atom, and is listed with 18 atoms in its primitive cell. On its own mesh of k-points, that structure's gap is zero in r²SCAN.", "No lower state came from starting with parallel spins."]}, "run_times": {"relaxation_and_ground_state": ["The learned potential PET-OMat, first guess at the structure, which DFT may not use (6 atoms): 7 s on 4 vCPUs (AMD EPYC).", "r²SCAN single point, 5 runs (6 atoms): from 4 s (588 k-points, light settings) to 11 s (1,700 k-points) on 4 vCPUs (AMD EPYC), summing to 35 s.", "r²SCAN relaxation (6 atoms, 768 k-points, 7 steps): 12 s on 4 vCPUs (AMD EPYC).", "r²SCAN relaxation (6 atoms, 1,700 k-points, 6 steps): 9 s on 16 vCPUs (AMD EPYC).", "r²SCAN single point with band energies (6 atoms, 832 k-points, bands at 272 k-points): 10 s on 4 vCPUs (AMD EPYC).", "Together these used 6.7 vCPU-minutes."]}}